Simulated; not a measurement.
{"step": "MoCl4* + H* → MoCl3* + HCl*", "covered_by": "H*, 9 in the cell, or 7.3 a nm²", "face": "tetragonal MoSi₂(112)", "about": "Part of a network of reactions for the thermal atomic layer deposition of MoSi2 on itself. The slab was cut from the crystal at rev-vdW-DF2's lattice (a = 3.215, c = 7.867 Å), and is 8.3 Å thick, with its lowest 57% of atoms held and Si outermost. In rev-vdW-DF2 it had the lowest surface energy of 19 endings of 9 low-index faces that aren't polar, each in its smallest cell, at chemical potentials midway between those of the film's equilibria with its two neighbouring solids. In rev-vdW-DF2's tests of this slab with Cl, CO and an adatom, a finer k-mesh than the energies' moved an energy of adsorption by up to 0.02 eV (1.8%), a wider cell (where the site was the same) by 0.03 eV (2.3%), and more held layers by 0.09 eV (7.4%), where the percentages are of those energies' mean size. Its outer atoms shift off their symmetric places, in patterns that lie within 0.02 eV a cell of one another. The film is taken to be this form of the crystal, though it may grow in another, or be amorphous.", "method": "Plane-wave PAW DFT in our DFT code. rev-vdW-DF2 made the structures and vibrations, from starts that learned potentials proposed, and r²SCAN+rVV10, optB88-vdW and RPBE are single points on those structures. optB88-vdW is close kin to rev-vdW-DF2, so their agreement shows little. RPBE has no dispersion, so it binds large fragments too weakly, to the slab and to each other. A star marks what is adsorbed. Energies are electronic, with no zero-point energy unless they say so. PET-MAD ran with D3 dispersion. The slab is Mo24Si60, with its lowest 48 atoms held, in a cell of 1.24 nm² by 25 Å, with a dipole correction. Its k-mesh is 2×2 shifted for structures and 3×3 for energies, which are extrapolated from a Gaussian smearing of 0.2 eV. Each energy had a search for lower electronic states. rev-vdW-DF2's also tested for a magnet, and the other methods have spin only where it found one. In a bond or a structure the slab's atoms are marked (s) and the layer's (l), and z is from the slab's highest atom under the layer alone. Atoms count as bonded within 1.22 times the sum of their covalent radii plus 0.1 Å, and hollows of different stacking aren't told apart. Wavenumbers are with the slab held still, so by the reduced mass the stretch of a bond to one of its atoms is too low, by up to about half where that atom is much the lighter. The layer is held still too, so the stretch of a heavy atom's bond to one of its light atoms can be several times too low. The layer's copies are spectators, and whatever the equation names is added to them. Every structure has that same count, which stay whole on the slab but are arranged anew, and its energy is taken against the layer alone, as its own search arranged it, which needn't be the lowest way. What is added can squeeze the spectators into the rest of a small cell, which can cost more than on a wide face at this coverage. Only a metal atom that is added, bare or in a complex, may bond to spectators, and not if one of its ligands is their like. Any other bond to one counts as another species, and so as another step. Whether such a layer would form, or last at a process's temperature, isn't tested here. Each reactant and product is at its lowest found, in a cell of its own with the whole layer. But MoCl4* was sought by landing the free molecule, so a lower form may lie behind a barrier. A path may pass through such a form, and the values still count from the given one.", "the_layer_alone_in_rev-vdW-DF2": {"copies_by_their_bonds": {"H to 1 Si": 6, "H to 1 Mo and 1 Si": 3}}, "search": "The learned potential PET-MAD began 36 scans and 80 guesses with the bonds half made, tried tops in 144 further arrangements of the spectators, and refined the lowest. DFT tried 1 of its lowest paths, and a lower one may exist. Moves between sites, of the spectators too, are taken to be faster than the step.", "known_errors": ["Against 15 barriers of small molecules on Ru, Rh, Ir and NiAl, derived from measurements (three are those of functionals that match molecular beams, one of them RPBE), the mean absolute error was 0.41 eV (46% of the mean size) in rev-vdW-DF2, 0.50 (55%) in r²SCAN+rVV10, 0.35 (39%) in optB88-vdW and 0.16 (18%) in RPBE. On average rev-vdW-DF2 put the 7 from the gas 0.56 eV (77%) too low, the 5 splittings on the surface 0.29 eV (31%) too low and the 3 recombinations 0.28 eV (22%) too high. In rev-vdW-DF2, 29 differences between them of over 0.2 eV (0.87 on average) were 58% off, and 86% had the right sign. So rev-vdW-DF2 missed our pass mark (0.2 eV and 25%, with differences under 50% off and 85% right in sign). RPBE met it. Trends between faces are barely tested. No measured case had a halogen, a precursor or a large ligand, or was on Mo or a silicide.", "In all 26 whole reactions that were checked against tabulated enthalpies (of metal halides, carbonyls and RuO₄), all four methods put the way from the gaseous precursor to the film too far uphill, by a mean 1.6 to 1.9 eV a molecule (47% to 57% of the mean size). Their spread doesn't show this error, and how it's shared among the steps is unknown.", "That check is of clean faces. Among spectators only two values were checked, water's binding among O on Ru and CO's barrier to burning among O on Rh (with 0.44 of a layer, against the measured 0.5), and the mean absolute error was 0.18 eV (20% of the mean size) in rev-vdW-DF2, 0.33 (37%) in r²SCAN+rVV10, 0.18 (21%) in optB88-vdW and 0.27 (30%) in RPBE. These are too few for a pass.", "A lower arrangement may exist. A fragment that is no step's reactant has seldom had such a start.", "Of 161 random states and tops on covered faces, a search twice as long from another seed found one lower by over 0.1 eV for 29 (18%), by 1.12 eV at most, and only a higher one for 25. It found one for 1 of the 2 that had none.", "In 14 random cases with no spin in the narrower cells, VASP's r²SCAN+rVV10 gave the saddles' heights over their two ends within 0.008 eV of this program's on average (1.0% of their mean size), and 0.04 eV at worst."], "outcome": "On the lowest proposed path DFT couldn't converge this step's saddle, so the barrier is only an estimate, which may be too high or too low. The top is no stationary point: DFT relaxed it with its reacting coordinates held where PET-MAD's path was highest, and with springs on any other bond within the adsorbate that was about to part. ", "top_above_the_reactants_eV": {"clean": {"rev-vdW-DF2": 1.43, "r²SCAN+rVV10": 1.63, "optB88-vdW": 1.45, "RPBE": 1.33}}, "in_rev-vdW-DF2": {"apart": {"MoCl4*": "Mo to 2 Si; Cl to 1 Si (×2)", "H*": "H to 1 Si"}, "at_the_top": {"bonds_to_the_slab_Å": {"Mo1–Si(s)": [2.48, 2.64], "Mo1–Mo(s)": [2.89], "Cl4–Si(s)": [2.19]}, "own_bonds_Å": {"Mo1–Cl2": 2.32, "Mo1–Cl3": 2.59, "Mo1–Cl4": 2.65, "Mo1–Cl5": 2.31, "Cl3–H6": 1.55}, "bader_charge_e": -0.81, "bader_charges_e": {"Mo1": 1.1, "Cl2": -0.49, "Cl3": -0.4, "Cl4": -0.66, "Cl5": -0.48, "H6": 0.12}, "work_function_eV": {"the_layer_alone": 4.85, "with_it": 5.27}, "moment_of_the_cell_μB": 0.33, "wavenumbers_cm-1": "697i 45 53 66 70 96 132 140 141 157 166 199 242 268 324 369 513 773", "to_the_nearest_spectators_Å": ["Cl5–H(l) 3.03", "Cl5–H(l) 3.11", "Cl5–H(l) 3.13"]}}, "doubts": ["Some of these results are doubtful; see the notes after them."], "notes_on_the_results": {"doubts": ["On PET-MAD 25 of 112 starts of MoCl4* on the clean face broke up, so it may split as it lands. Its state is only the lowest that stayed whole.", "The top, with the layer, moves an atom of the slab by about 0.76 Å, so it doesn't simply lie on the face as that was cut."]}, "run_times": ["a search for a fragment's layers with the learned potential PET-MAD (113 atoms): 2,880 s on 16 vCPUs (AMD EPYC).", "anneals by molecular dynamics, and relaxations with a learned potential, and not DFT (93 atoms): 134 s on one shared H100.", "relaxations with a learned potential, and not DFT (93 atoms): 2 s on one shared H100.", "rev-vdW-DF2 relaxation of a slab in our DFT code, 5 runs (93 atoms): 46 to 241 s each on 16 vCPUs (AMD EPYC, Intel Xeon).", "rev-vdW-DF2 single point on a slab in our DFT code, with a search for lower electronic states, 4 runs (93 to 99 atoms): 22 to 1,159 s each on 16 vCPUs (AMD EPYC, Intel Xeon).", "a search for a fragment's poses with the learned potential PET-MAD (89 atoms): 1,670 s on 16 vCPUs (AMD EPYC).", "a search for a step's saddles with the learned potential PET-MAD, 2 runs (90 to 99 atoms): 2,347 to 5,189 s each on 16 vCPUs (AMD EPYC).", "a search for a fragment's poses among spectators with the learned potential PET-MAD (98 atoms): 719 s on 16 vCPUs (Intel Xeon).", "rev-vdW-DF2 search for a saddle and its ends in our DFT code, with the learned potential PET-MAD choosing the steps (99 atoms): 2,979 s on 16 vCPUs (AMD EPYC).", "r²SCAN+rVV10 single point on a slab in our DFT code, with a search for lower electronic states, 2 runs (93 to 99 atoms): 157 to 659 s each on 16 vCPUs (AMD EPYC, Intel Xeon).", "optB88-vdW single point on a slab in our DFT code, with a search for lower electronic states, 2 runs (93 to 99 atoms): 42 to 230 s each on 16 vCPUs (AMD EPYC).", "RPBE single point on a slab in our DFT code, with a search for lower electronic states, 2 runs (93 to 99 atoms): 32 to 351 s each on 16 vCPUs (AMD EPYC, Intel Xeon).", "rev-vdW-DF2 force constants of an adsorbate by finite differences in our DFT code (99 atoms): 595 s on 16 vCPUs (AMD EPYC)."]}